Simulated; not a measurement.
{"formula": "TlLaSiSe4", "space_group": "P2_1/m", "property": "electric field gradients and quadrupole couplings", "method": {"name": "r²SCAN+rVV10", "program": "dft", "known_error": "In our tests on 74 crystals, 83 quadrupole couplings of various elements lay typically 10% from the measured ones, and within 25% four times in five, though small ones can be far off."}, "notes": ["The gradients are for atoms at rest. Vzz is the tensor's principal value of largest size. A coupling is the size of eQVzz/h, for the isotope's tabulated quadrupole moment Q (Stone, IAEA, INDC(NDS)-0833, 2021). A site's number counts its element's sites in the structure's order.", "Spin–orbit coupling is left out, which can move the gradients at and beside Tl. In our tests it moved some heavy elements' by next to nothing, and Bi's in Bi₂Se₃ by over half.", "We haven't compared a gradient at Tl with measurement, so the known error doesn't cover it.", "The remaining notes are on the crystal's structure and ground state.", "The gap in r²SCAN+rVV10 is typically 20 to 30% too narrow, by our tests."], "caution": "Some of these results are doubtful; see the notes after them.", "structure": {"cell": {"a": 6.809, "b": 6.867, "c": 8.868, "beta": 107.93}, "sites": [["Tl", "2e", 0.2383, 0.25, 0.4327], ["La", "2e", 0.2638, 0.25, 0.9448], ["Si", "2e", 0.7103, 0.25, 0.8075], ["Se", "2e", 0.8953, 0.25, 0.0705], ["Se", "2e", 0.9048, 0.25, 0.6442], ["Se", "4f", 0.4912, 0.5075, 0.7644]], "relaxed_in": "r²SCAN+rVV10", "starting_structure": "a calculated one from the Alexandria database"}, "values": {"sites": {"Tl": {"Vzz_1e21_V_per_m2": 5.7, "asymmetry": 0.16}, "La": {"Vzz_1e21_V_per_m2": -8.14, "asymmetry": 0.97, "isotope": "139La", "quadrupole_coupling_size_MHz": 40.5, "highest_NQR_line_MHz": 7.8}, "Si": {"Vzz_1e21_V_per_m2": -0.95, "asymmetry": 0.45}, "Se1": {"Vzz_1e21_V_per_m2": 23.1, "asymmetry": 0.11}, "Se2": {"Vzz_1e21_V_per_m2": 26.3, "asymmetry": 0.04}, "Se3": {"Vzz_1e21_V_per_m2": 19.8, "asymmetry": 0.06}}}, "ground_state": {"method": "r²SCAN+rVV10", "program": "dft", "energy_above_hull_meV_per_atom": 0, "magnetic_order": "none"}, "notes_on_the_results": {"notes": ["Where the asymmetry is near 1, Vzz's sign and axis say little."]}, "run_times": {"this_property": ["r²SCAN+rVV10 single point with electric field gradients (14 atoms, 96 k-points): 22 s on 16 vCPUs (Intel Xeon)."]}}